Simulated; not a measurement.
{"formula": "NaUBr6", "space_group": "C2", "property": "orbital make-up of the electronic states", "method": {"name": "r²SCAN+U (U = 1 eV on uranium), with Löwdin's projections of the states", "program": "dft", "known_error": "We haven't tested it with a U on an f shell, and without a U another choice of orbitals often changes a share by 10 to 60% of itself, and typically moves a centre by 0.1 eV, or by 0.3 for an early metal's d and 0.7 for a metal's p."}, "notes": ["The DFT code projects the states on free atoms' orbitals, made orthogonal by Löwdin's method, and our own script averages over energy, so counts and shares are approximate.", "A shell's centre is the mean energy of the middle 80% of its filled states, over all its element's atoms, and its marks are the means around their 10% and 90% points. Its count includes its share of the bonds, so a formally empty shell has one too.", "Energies are from the valence-band top, and states are counted down to −12 eV, or −17 for U 6d and Br 4p. A shell may have gaps between its marks, so its centre is a mean and needn't be a level. Weight in a distant band can pull a mark far out, and the centre too.", "The U lowers the filled states of the shell that it acts on and raises the empty ones, so these figures depend on its size.", "In reality the 5f states of U are much changed by spin–orbit coupling and by correlation, which are left out, so their figures are only a rough guide.", "The shares of the highest filled and the lowest empty state are means over any states that are degenerate with them. Those within 0.3 eV can differ, since a flatter band nearby can outweigh that state.", "The rest of the states lies in shells that aren't named, such as most elements' outer s, or in no orbital, as between the atoms. Most metals' empty p shells aren't projected on, so their neighbours' counts and shares take in part of that weight.", "The d shell of U is wide enough to take in part of the neighbours' states, so its weight in the filled states can be too high.", "These states are calculated without spin–orbit coupling, which would split Br 4p.", "The remaining notes are on the crystal's structure and ground state.", "The ground state's moments on uranium are the spins alone, without the orbital moments that spin–orbit coupling brings. The real moments on uranium, and their order, may be quite different, or they may vanish.", "In our tests on UO₂, CeO₂ and CeF₃, the gap in r²SCAN+U was about 1 to 3 eV too narrow (against the measured gaps in Chen and Kaltsoyannis, J. Phys. Chem. C 126, 11426, 2022; Lukens et al., Chemical Science, 2023; and Itoh et al., Journal of Luminescence, 2009).", "With spin–orbit coupling a gap in r²SCAN+U is usually too narrow, so it needn't be nearer the real one than the gap without.", "r²SCAN+U can choose the wrong magnetic order, or give one to a crystal that really has none."], "caution": "The crystal's structure or ground state is in some doubt; see the notes after the results.", "values": {"filled_shells": {"U 6d": {"electrons_per_atom": 2.5, "centre_eV": null, "lower_mark_eV": null, "upper_mark_eV": -1.5}, "U 5f": {"electrons_per_atom": 2.7, "centre_eV": -0.77, "lower_mark_eV": -1.3, "upper_mark_eV": -0.4}, "Br 4p": {"electrons_per_atom": 5.2, "centre_eV": -1.22, "lower_mark_eV": -2.4, "upper_mark_eV": -0.3}}, "shares_within_0.3_eV_of_the_valence_band_top_percent": {"Br 4p": 99, "U 5f": 1}, "shares_within_0.3_eV_of_the_conduction_band_bottom_percent": {"U 5f": 72, "Br 4p": 26, "the rest": 2}, "shares_of_the_highest_filled_state_percent": {"Br 4p": 100}, "shares_of_the_lowest_empty_state_percent": {"U 5f": 74, "Br 4p": 22, "the rest": 3}}, "structure": {"cell": {"a": 7.067, "b": 12.261, "c": 7.153, "beta": 110.72}, "sites": [["Na", "2a", 0, 0, 0], ["U", "2b", 0, 0.1748, 0.5], ["Br", "4c", 0.2356, 0.3288, 0.7374], ["Br", "4c", 0.2367, 0.0186, 0.7364], ["Br", "4c", 0.2352, 0.1734, 0.2747]], "relaxed_in": "r²SCAN+U (U = 1 eV on uranium)", "starting_structure": "a calculated one, made by putting other elements into a structure from the Materials Project or the Crystallography Open Database and relaxing it with the learned potential PET-OMat"}, "ground_state": {"method": "r²SCAN+U", "program": "dft", "energy_above_hull_meV_per_atom": 12, "magnetic_order": "antiferromagnetic"}, "notes_on_the_results": {"notes": ["Part of U 6d lies far down, among the s bands, which pull its lower mark down to −13.5 eV, and can pull its centre too, which comes out at −3.79 eV, so neither is given as a value.", "The remaining notes are on the crystal's structure and ground state.", "The crystal lies 12 meV per atom above another structure of this formula, one built by analogy with a form of BaUI₆, in space group C2/c.", "The spins lie 7.1 Å or more apart and hardly couple, so they would be paramagnetic at all but the lowest temperatures.", "The electrons with a U may settle in several states, and this is the lowest that a search found in this cell."]}, "run_times": {"this_property": ["r²SCAN+U single point with density of states (16 atoms, 36 k-points, 288-point k-mesh for the density of states, spin-polarised): 93 s on 16 vCPUs (AMD EPYC)."]}}